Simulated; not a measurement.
{"formula": "C15H15BrN4", "space_group": "P2_1/m", "property": "band gap", "method": {"name": "HSE06, without phonons or spin–orbit coupling, but for the values that name the coupling", "program": "dft", "known_error": ""}, "notes": ["Coordinates of k are in the reciprocal axes of the conventional cell."], "values": {"band_gap_eV": 3.83, "gap_type": "indirect", "valence_top_at": "Γ", "conduction_bottom_at": "zone-boundary point k = (0.5, 0, −0.5)", "least_direct_gap_eV": 3.88, "least_direct_gap_at": "zone-boundary point k = (0.5, 0, −0.5)", "band_gap_with_spin_orbit_eV": 3.74}, "structure": {"cell": {"a": 6.93, "b": 14.848, "c": 6.767, "beta": 98.85}, "sites": [["C", "2e", 0.1266, 0.25, 0.2612], ["C", "4f", 0.0477, 0.0555, 0.7288], ["C", "4f", 0.075, 0.0847, 0.2337], ["C", "4f", 0.1391, 0.5912, 0.3146], ["C", "4f", 0.1538, 0.7045, 0.9133], ["C", "4f", 0.27, 0.0565, 0.2621], ["C", "4f", 0.2971, 0.5349, 0.3059], ["C", "4f", 0.4405, 0.115, 0.2386], ["H", "2e", 0.2579, 0.25, 0.3705], ["H", "4f", 0.1615, 0.6622, 0.3482], ["H", "4f", 0.1761, 0.0981, 0.7325], ["H", "4f", 0.2601, 0.6574, 0.983], ["H", "4f", 0.4082, 0.1593, 0.1082], ["H", "4f", 0.4438, 0.5627, 0.3277], ["H", "4f", 0.4847, 0.1573, 0.3705], ["H", "4f", 0.4341, 0.5731, 0.7795], ["N", "4f", 0.0225, 0.1771, 0.1952], ["N", "4f", 0.0788, 0.5317, 0.7676], ["Br", "2e", 0.411, 0.25, 0.7301]], "relaxed_in": "r²SCAN+rVV10", "starting_structure": "a measured one from the Crystallography Open Database"}, "ground_state": {"method": "r²SCAN+rVV10", "program": "dft", "energy_above_hull_meV_per_atom": 211, "band_gap_eV": 2.99, "magnetic_order": "none"}, "notes_on_the_results": {"notes": ["The gap with spin–orbit coupling is HSE06's, less the 0.09 eV that the coupling takes from the gap in r²SCAN on this structure."]}, "run_times": {"this_property": ["HSE06 single point with band energies (70 atoms, 16 k-points, bands at 5 k-points): 51 s on 32 vCPUs (Intel Xeon).", "r²SCAN single point, 2 runs (70 atoms): 14 s (16 k-points) and 45 s (60 k-points) on 16 vCPUs (Intel Xeon).", "r²SCAN single point with band energies, 3 runs (70 atoms, 16 k-points): from 14 s (bands at 10 k-points) to 34 s (bands at 47 k-points) on 16 vCPUs (Intel Xeon), summing to 64 s.", "r²SCAN+SOC single point with band energies (70 atoms, 16 k-points, with a search for the band edges over many further k-points): 35 s on 16 vCPUs (Intel Xeon).", "Together these used 69 vCPU-minutes.", "Of these, the runs added for a study of the band edges with spin–orbit coupling (methods run: r²SCAN, r²SCAN+SOC) used 42 vCPU-minutes.", "A calculation may also rest on runs that weren't added for it."]}}